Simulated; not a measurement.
{"material": "amorphous Ta₀.₉Al₀.₁O₂.₄ on 4H-SiC", "family": "amorphous insulators on GaN and silicon carbide", "design": {"channel": "4H-SiC", "host": "Ta", "guest": "Al", "share": 0.1, "nitrogen": 0}, "what": "one cell of amorphous Ta₀.₉Al₀.₁O₂.₄", "formula": "Al3Ta27O72", "method": "Quenched from the melt with the learned potential PET-MAD, which also gave the vibrations, and relaxed with its cell in r²SCAN (our DFT code). The gap with vibrations is from one snapshot, so its difference from the gap at rest is noisy. A gap is at Γ. It passes over one filled level for every 20 anions, and up to as many empty ones that are spread over fewer than ten atoms. The optical permittivity is from r²SCAN in VASP.", "check_against_measurements": {"summary": "Barriers for holes were compared with 18 photoemission values from three groups, mostly of simple oxides on GaN. A change of insulator within one group's values was 0.63 eV off, against 1.03 eV for predicting no change, but among the metal oxides alone it was hardly better than predicting no change. Barriers for electrons failed the same check (1.6 eV off, no better than no change), and oxynitrides, the interface's own dipole and the other properties are unchecked.", "properties": {"barrier for holes": {"bar": "missed, with an error in a change of 0.63 eV, where 0.5 was allowed and predicting no change gives 1.03", "least_change_taken_as_resolved": "0.65 eV"}}, "failed": {"barrier for electrons": "an error in a change of 1.63 eV, against a bar of 0.50 and 1.60 for predicting no change"}}, "caveats": ["The hybrid's gaps of these glasses can miss those of real films by about 2 eV either way. Silica's is 9.9 eV against a measured 8.9 (Afanas'ev and Stesmans, 2000), and MgO's barriers on GaN are 2.3 eV for holes and 0.1 for electrons, against a measured 1.2 and 2.8 (Supardan and colleagues, 2019)."], "caution": "Some of these results are doubtful; see the notes after them.", "quench_ps": 13.8, "partly_crystallised": false, "density_g_cm3": 6.519, "optical_permittivity_zz": 3.837, "gap_ev": {"r2scan": 3.938, "hse06": 4.848, "dielectric_dependent_pbe0": 5.715, "dielectric_dependent_pbe0_with_vibrations": 5.714}, "cations": {"Al": {"anions_around": 4.0, "median_bond_angstrom": 1.756}, "Ta": {"anions_around": 5.519, "median_bond_angstrom": 1.952}}, "largest_force_left_ev_angstrom": 0.041, "structure_from_learned_potential": {"lattice_angstrom": [[11.589, 0.0, 0.0], [0.0, 11.589, 0.0], [0.0, 0.0, 11.589]], "sites_fractional": [["O", 0.7381, 0.7549, 0.1447], ["Ta", 0.4228, 0.1163, 0.6606], ["Ta", 0.6388, 0.4927, 0.3829], ["Ta", 0.0346, 0.5575, 0.0402], ["O", 0.0622, 0.2434, 0.9088], ["O", 0.2988, 0.4227, 0.2072], ["O", 0.3197, 0.6128, 0.0864], ["Ta", 0.2143, 0.7118, 0.4842], ["Ta", 0.6424, 0.8864, 0.1636], ["O", 0.8877, 0.5743, 0.1098], ["O", 0.3095, 0.9825, 0.6245], ["O", 0.9577, 0.4632, 0.9221], ["Ta", 0.7976, 0.7643, 0.6965], ["Ta", 0.1534, 0.2994, 0.5707], ["O", 0.9425, 0.148, 0.2539], ["O", 0.2109, 0.0996, 0.8166], ["O", 0.473, 0.5813, 0.6981], ["O", 0.6222, 0.1031, 0.3713], ["Ta", 0.5719, 0.9281, 0.8449], ["O", 0.4439, 0.0202, 0.8006], ["Ta", 0.7852, 0.8573, 0.4443], ["Al", 0.1817, 0.0, 0.7071], ["O", 0.315, 0.3051, 0.9507], ["O", 0.722, 0.4462, 0.5265], ["O", 0.3004, 0.0711, 0.0376], ["O", 0.8659, 0.6283, 0.5789], ["O", 0.6433, 0.8841, 0.3468], ["O", 0.5216, 0.2291, 0.7194], ["O", 0.4907, 0.3803, 0.0784], ["Ta", 0.3785, 0.7621, 0.0947], ["O", 0.8622, 0.4094, 0.6957], ["O", 0.0945, 0.3689, 0.7105], ["Ta", 0.5168, 0.7101, 0.5824], ["O", 0.7558, 0.0012, 0.1788], ["O", 0.8425, 0.2378, 0.8369], ["O", 0.202, 0.4204, 0.4744], ["O", 0.1406, 0.2053, 0.1119], ["Ta", 0.8505, 0.306, 0.5391], ["O", 0.8668, 0.8696, 0.5877], ["O", 0.7153, 0.8691, 0.7831], ["O", 0.74, 0.2243, 0.6313], ["O", 0.3933, 0.116, 0.4858], ["Ta", 0.9234, 0.5863, 0.4329], ["O", 0.9896, 0.2339, 0.5724], ["O", 0.2007, 0.0592, 0.2827], ["O", 0.2541, 0.6554, 0.8059], ["Ta", 0.7752, 0.1231, 0.2946], ["O", 0.1155, 0.0316, 0.5738], ["O", 0.0762, 0.6816, 0.9502], ["Al", 0.7758, 0.5214, 0.6489], ["O", 0.6113, 0.9007, 0.9966], ["O", 0.4861, 0.8415, 0.495], ["Ta", 0.5179, 0.9951, 0.4371], ["O", 0.5533, 0.0326, 0.5948], ["O", 0.5045, 0.989, 0.1677], ["O", 0.4153, 0.194, 0.218], ["O", 0.4209, 0.7863, 0.9395], ["O", 0.0816, 0.6143, 0.4064], ["O", 0.9505, 0.4355, 0.4829], ["Ta", 0.099, 0.7281, 0.7814], ["O", 0.8773, 0.7498, 0.3755], ["O", 0.1313, 0.8798, 0.7838], ["O", 0.663, 0.4335, 0.2159], ["O", 0.6546, 0.0756, 0.843], ["O", 0.5077, 0.7874, 0.7464], ["Ta", 0.5438, 0.2988, 0.2169], ["Ta", 0.3525, 0.0372, 0.1897], ["Ta", 0.0941, 0.1961, 0.2644], ["O", 0.8115, 0.5327, 0.3277], ["O", 0.6811, 0.7702, 0.5567], ["O", 0.7096, 0.6256, 0.7313], ["Ta", 0.7307, 0.5896, 0.1619], ["O", 0.1986, 0.8632, 0.4391], ["O", 0.4392, 0.5226, 0.9219], ["Ta", 0.1889, 0.4922, 0.3141], ["O", 0.1691, 0.4592, 0.0039], ["Ta", 0.2109, 0.1833, 0.9547], ["O", 0.2862, 0.6193, 0.3632], ["O", 0.6401, 0.3539, 0.8736], ["Ta", 0.236, 0.0324, 0.4631], ["O", 0.672, 0.2111, 0.186], ["O", 0.283, 0.2288, 0.6347], ["Ta", 0.4118, 0.6562, 0.8216], ["O", 0.1051, 0.5652, 0.1905], ["O", 0.6538, 0.5591, 0.0245], ["O", 0.1155, 0.6952, 0.622], ["O", 0.6277, 0.6276, 0.2924], ["O", 0.2865, 0.877, 0.1509], ["O", 0.9349, 0.7282, 0.7793], ["Ta", 0.3229, 0.4482, 0.0473], ["O", 0.5445, 0.5836, 0.4849], ["O", 0.3782, 0.969, 0.3493], ["O", 0.5109, 0.7657, 0.1744], ["Ta", 0.6819, 0.2232, 0.7856], ["Ta", 0.9689, 0.3406, 0.8197], ["Al", 0.5729, 0.4493, 0.964], ["O", 0.0877, 0.3559, 0.2898], ["O", 0.3434, 0.7058, 0.5743], ["O", 0.8289, 0.008, 0.4031], ["O", 0.8, 0.2599, 0.3929], ["O", 0.5294, 0.3664, 0.366], ["O", 0.162, 0.1909, 0.4317]]}, "structure_after_r2scan": {"lattice_angstrom": [[11.585, -0.096, 0.004], [-0.096, 11.66, 0.07], [0.004, 0.07, 11.54]], "sites_fractional": [["O", 0.7385, 0.7574, 0.1449], ["Ta", 0.4227, 0.1141, 0.6611], ["Ta", 0.6392, 0.4911, 0.3829], ["Ta", 0.0347, 0.5565, 0.0395], ["O", 0.0621, 0.2415, 0.9094], ["O", 0.3008, 0.4266, 0.2094], ["O", 0.32, 0.6144, 0.0818], ["Ta", 0.2129, 0.7144, 0.4818], ["Ta", 0.6424, 0.8866, 0.1645], ["O", 0.8877, 0.5759, 0.1083], ["O", 0.3068, 0.982, 0.6263], ["O", 0.9591, 0.4611, 0.9222], ["Ta", 0.7959, 0.7626, 0.6973], ["Ta", 0.1546, 0.2996, 0.571], ["O", 0.9424, 0.1504, 0.2521], ["O", 0.2127, 0.1021, 0.8161], ["O", 0.4667, 0.5816, 0.6983], ["O", 0.6238, 0.0999, 0.3708], ["Ta", 0.5719, 0.9255, 0.8444], ["O", 0.4439, 0.0156, 0.8005], ["Ta", 0.7863, 0.8559, 0.4429], ["Al", 0.1803, 0.0018, 0.7092], ["O", 0.3156, 0.3086, 0.9495], ["O", 0.7226, 0.4455, 0.5267], ["O", 0.3008, 0.0736, 0.0373], ["O", 0.8652, 0.628, 0.5793], ["O", 0.6432, 0.8823, 0.3461], ["O", 0.5212, 0.2266, 0.7207], ["O", 0.4902, 0.381, 0.0795], ["Ta", 0.3786, 0.7634, 0.0935], ["O", 0.8635, 0.4096, 0.6968], ["O", 0.0961, 0.3664, 0.7105], ["Ta", 0.5161, 0.7056, 0.5816], ["O", 0.7547, 0.004, 0.177], ["O", 0.8414, 0.2372, 0.8415], ["O", 0.2041, 0.422, 0.4748], ["O", 0.145, 0.2093, 0.1126], ["Ta", 0.8508, 0.3068, 0.5394], ["O", 0.8673, 0.867, 0.5869], ["O", 0.7155, 0.8677, 0.7827], ["O", 0.7392, 0.226, 0.6347], ["O", 0.3923, 0.1145, 0.4857], ["Ta", 0.9225, 0.5881, 0.4329], ["O", 0.9889, 0.2343, 0.5712], ["O", 0.201, 0.0605, 0.2828], ["O", 0.2534, 0.6599, 0.8069], ["Ta", 0.7751, 0.1235, 0.2936], ["O", 0.1139, 0.0328, 0.5754], ["O", 0.0775, 0.6818, 0.9509], ["Al", 0.7761, 0.5198, 0.6499], ["O", 0.613, 0.9001, 0.9966], ["O", 0.4869, 0.8398, 0.4954], ["Ta", 0.517, 0.9916, 0.4367], ["O", 0.5514, 0.0324, 0.5944], ["O", 0.503, 0.9854, 0.1684], ["O", 0.418, 0.191, 0.2181], ["O", 0.4241, 0.7896, 0.9376], ["O", 0.0817, 0.6144, 0.4071], ["O", 0.9493, 0.4379, 0.4841], ["Ta", 0.0979, 0.7299, 0.7814], ["O", 0.877, 0.7493, 0.374], ["O", 0.1295, 0.881, 0.7863], ["O", 0.6622, 0.4353, 0.2151], ["O", 0.6537, 0.0743, 0.8439], ["O", 0.5088, 0.7845, 0.7439], ["Ta", 0.5446, 0.2985, 0.2174], ["Ta", 0.3516, 0.0357, 0.1894], ["Ta", 0.0947, 0.1977, 0.2646], ["O", 0.8121, 0.5324, 0.3265], ["O", 0.6807, 0.7689, 0.5561], ["O", 0.7067, 0.6224, 0.7297], ["Ta", 0.7313, 0.5925, 0.1605], ["O", 0.1963, 0.8654, 0.4398], ["O", 0.4408, 0.5229, 0.9221], ["Ta", 0.1903, 0.4944, 0.3146], ["O", 0.1687, 0.4587, 0.006], ["Ta", 0.2123, 0.1857, 0.9547], ["O", 0.2846, 0.6249, 0.358], ["O", 0.6388, 0.3531, 0.8761], ["Ta", 0.2352, 0.0346, 0.4642], ["O", 0.6741, 0.2142, 0.1862], ["O", 0.2829, 0.2281, 0.6329], ["Ta", 0.4109, 0.6575, 0.823], ["O", 0.1038, 0.563, 0.1913], ["O", 0.6556, 0.5605, 0.0222], ["O", 0.1153, 0.698, 0.6215], ["O", 0.6302, 0.6271, 0.2933], ["O", 0.2868, 0.8762, 0.1503], ["O", 0.9332, 0.7266, 0.7802], ["Ta", 0.3228, 0.4498, 0.0472], ["O", 0.5449, 0.5812, 0.4851], ["O", 0.3759, 0.9689, 0.3509], ["O", 0.5113, 0.7627, 0.1728], ["Ta", 0.6807, 0.2232, 0.789], ["Ta", 0.9691, 0.3389, 0.8211], ["Al", 0.5729, 0.4499, 0.9642], ["O", 0.0894, 0.3552, 0.2907], ["O", 0.3433, 0.7037, 0.5695], ["O", 0.8301, 0.0067, 0.4011], ["O", 0.7999, 0.2582, 0.3941], ["O", 0.5297, 0.3639, 0.3669], ["O", 0.1633, 0.1913, 0.4314]]}, "notes_on_the_results": {"known_limit": "Against 12 measured cases on GaN and SiC, ten of this method's conduction edges were within about 0.8 eV, as often high as low. MgO's was about 3 eV too low, and that of an oxide of Al and Ti 1.5 eV too high. So a change in the barrier for electrons between insulators was no better than predicting none. "}, "run_times": ["r²SCAN and HSE06 on the channel's crystal in our DFT code (8 atoms): 8 s on 16 vCPUs (Intel Xeon).", "melt, quench and vibrations of the glass with PET-MAD, 6 runs (102 atoms): 797 to 1,451 s each on 4 vCPUs (AMD EPYC, Intel Xeon).", "r²SCAN relaxation of the glass in our DFT code, 6 runs (102 atoms): 92 to 294 s each on 16 vCPUs (AMD EPYC).", "levels of the glass in our DFT code, once with HSE06 and twice with dielectric-dependent PBE0, 6 runs (102 atoms): 207 to 438 s each on 16 vCPUs (AMD EPYC, Intel Xeon).", "melt and quench of the insulator on the channel with PET-MAD, 10 runs (275 atoms): 552 to 1,570 s each on 16 vCPUs (AMD EPYC, Intel Xeon).", "r²SCAN relaxation of the stack in our DFT code, 10 runs (371 atoms): 209 to 370 s each on 16 vCPUs (AMD EPYC, Intel Xeon)."]}